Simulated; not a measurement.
{"formula": "CdZn4Se4S", "space_group": "Imm2", "property": "point defect", "of": {"defect": "Li on Cd's site"}, "method": {"name": "DD-RSH-CAM supercell at one k-point, with the atoms held where r²SCAN left them after a search in PBEsol, and corrected for its size", "program": "VASP 6.6.1, with our DFT code for the band gap and the permittivities, and pydefect 0.10.1 for the correction", "known_error": "Four deep acceptors' levels were 0.4 to 1.2 eV deeper than measured."}, "notes": ["Charges from +1 to −1 were calculated, in a supercell of 50 atoms whose images lie 9.9 Å apart. There, at one mean-value k-point, away from Γ, VASP relaxed ten defect structures with PBEsol, and then, with r²SCAN, the best at each charge that the defect held. A relaxation stops, often at its first step in the second functional, once it is predicted to gain under 4 meV more in the first or 8 meV in the second, and that gain is counted. One that runs out of steps may have up to 50 meV left. The size correction (after Kumagai and Oba) uses a static permittivity of 9.5.", "This Li has no valence electron left to give once the defect's charge is −1, so at +1 the further holes are on the host's atoms. Only the nearest neighbours are listed, so longer bonds may be left out.", "The remaining notes are on the crystal's structure and ground state.", "The gap in r²SCAN is typically 20 to 30% too narrow, by our tests."], "caution": "Some of these results are doubtful; see the notes after them.", "values": {"host_band_gap_eV": 2.91, "stable_charges": [1, 0, -1], "further_charges_may_be_stable": true, "transition_levels": [{"charges": "+1/0", "above_valence_band_eV": 0.27, "below_conduction_band_eV": 2.63}, {"charges": "0/-1", "above_valence_band_eV": 0.3, "below_conduction_band_eV": 2.61}]}, "structure": {"cell": {"a": 4.03, "b": 20.11, "c": 5.722}, "sites": [["Cd", "2a", 0, 0, 0], ["Zn", "4d", 0, 0.203, 0.0213], ["Zn", "4d", 0, 0.4007, 0.0198], ["Se", "4d", 0, 0.105, 0.2758], ["Se", "4d", 0, 0.3016, 0.2743], ["S", "2b", 0, 0.5, 0.2309]], "relaxed_in": "r²SCAN", "starting_structure": "a calculated one from the Materials Project"}, "ground_state": {"method": "r²SCAN", "program": "our DFT code", "energy_above_hull_meV_per_atom": 13, "magnetic_order": "none"}, "notes_on_the_results": {"notes": ["VASP then ran DD-RSH-CAM on three of the defect's structures and on the perfect cell, with the atoms held. Those are the states that were stable in r²SCAN or might become so, and the hybrid hasn't tested any other charge. The valence-band top is the perfect cell's highest level, moved by r²SCAN's step from its k-point to the true top, and the gap of 2.9 eV is DD-RSH-CAM's by our DFT code. DD-RSH-CAM's share of exact exchange falls from 100% at short range to 16% at long range, which is the inverse of the crystal's electronic permittivity, and is half way between at 0.4 Å.", "As the Fermi level rises through the gap, the defect's charge goes from +1 to 0, then −1. (+1/0) lies 0.27 eV above the valence-band top and 2.63 eV below the conduction-band bottom. (0/−1) lies 0.30 eV above the valence-band top and 2.61 eV below the conduction-band bottom.", "Counting from the valence-band top, the study from r²SCAN's energies, in HSE06's gap of 2.3 eV, has (0/−1) at 0.22 eV. That puts (0/−1) 2.08 eV below HSE06's conduction-band bottom. That study's energy at a charge of 0 isn't plain r²SCAN's, whose self-interaction tends to spread a carrier. The trapped hole's energy is taken from its orbital, as calculated in the same structure without that carrier.", "At a charge of −1, it has 2 S at 2.44 Å and 2 Se at 2.55 Å, where Cd had 2 S at 2.54 Å and 2 Se at 2.64 Å. At a charge of 0, with one unpaired electron and 55% of the atoms' spin on one Se, it has 2 S at 2.36 Å and 2 Se at 2.52 to 2.97 Å, where Cd had 2 S at 2.54 Å and 2 Se at 2.64 Å. At a charge of +1, it has 2 S at 2.40 Å and 2 Se at 2.41 Å, where Cd had 2 S at 2.54 Å and 2 Se at 2.64 Å, and lies 0.4 Å off the site, and 2 S atoms have moved 1.0 Å off their sites, and two S have formed a bond of 2.13 Å.", "No starting structure put a second hole into the first one's distortion, so a state with two may lie lower than any here, which would deepen its level or add one.", "The charge 0 is stable by only 0.01 eV, which is within this method's error, so it may not be stable at all."]}, "run_times": {"this_property": ["Our DFT code, r²SCAN DFPT permittivity and Born charges with their ground state (10 atoms, 60 k-points, 405-point k-mesh for the density and further k-points of its own for the field's response): 77 s on 16 vCPUs (AMD EPYC).", "Our DFT code, RPA@r²SCAN dielectric matrix at one q-point with its ground state (10 atoms, 9 k-points, 967 empty bands, 150 eV screening cutoff): 58 s on 16 vCPUs (AMD EPYC).", "Our DFT code, DD-RSH-CAM single point (10 atoms, 48 k-points): 68 s on 16 vCPUs (AMD EPYC).", "Our DFT code, r²SCAN single point (10 atoms, 40 k-points): 6 s on 4 vCPUs (AMD EPYC 9R45).", "Our DFT code, HSE06 single point (10 atoms, 48 k-points): 54 s on 16 vCPUs (Intel Xeon).", "Our DFT code, r²SCAN single point with band energies (10 atoms, 100 k-points, bands at 4 k-points): 33 s on 4 vCPUs (Intel Xeon Platinum 8259CL).", "Our DFT code, r²SCAN DFPT Γ-point phonons, permittivity and Born charges with their ground state (10 atoms, 60 k-points, 405-point k-mesh for the density and further k-points of its own for the field's response): 6.5 min on 4 vCPUs (Intel Xeon 6975P-C).", "pydefect, finite-size charge corrections, 15 runs: 2 to 3 s each on 4 vCPUs (AMD EPYC), summing to 37 s.", "Its runs, timed or not, include those on the perfect crystal, and the semilocal search for the defect's structures."]}}